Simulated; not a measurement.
{"reaction": "[InH2(NH2)]2 → 2 InH2(NH2)", "what": "Splitting the dimer of amidodihydridoindium, in the gas", "ligands": {"NH2": "amido"}, "about": "Each species is calculated as one uncharged molecule in vacuum, in its lowest form found, whatever its form in a real solid, liquid or vapour. Molecules are chosen to fill series, and some have never been made.", "series": ["Splitting the dimer of MH2(NH2), in the gas", "Splitting the dimer of In(NH2)Z2, in the gas", "Splitting the dimer of InH2Z, in the gas"], "method": {"program": "The DFT code, in Gaussian basis sets, with all electrons and scalar relativity (X2C).", "structures": "Shapes, conformers and spins were searched with the learned potential OrbMol-v2. The lowest few of each spin were then relaxed in PBE0-D3(BJ), which also gave the harmonic vibrations. That used x2c-TZVPPall on C and H, and the energies' basis on other atoms.", "energies": "Single points on those structures, each with a search for lower electronic states, in x2c-TZVPPall (quadruple zeta from K on) with added diffuse functions, and with no counterpoise correction. Open shells are unrestricted, and so is a singlet where that lowers it. Each species has the spin that is lowest in ωB97M-V, which is the main method. ωB97M(2) is a double hybrid.", "CCSD(T)": "On restricted Hartree–Fock orbitals, in x2c-TZVPPall, plus MP2's change on going to x2c-QZVPPall with added diffuse functions. Hf to Hg instead have cc-pwCVTZ-PP and cc-pwCVQZ-PP, with core potentials. The valence is correlated, with any shells just under it, and the rest is frozen. It isn't extrapolated to a complete basis.", "thermal_terms": "An ideal gas at 1 bar, of rigid rotors with PBE0-D3(BJ)'s unscaled harmonic vibrations. The entropy of modes under about 100 cm⁻¹ is damped by Grimme's formula. Only one conformer counts, so entropies and free energies of floppy molecules are rough. All the methods share these terms, and the spin–orbit shift.", "charges_and_bond_orders": "Intrinsic charges and spin populations come from the DFT code's own form of intrinsic atomic orbitals, and bond orders are Wiberg–Mayer indices in similar orbitals.", "spin_orbit_coupling": "Its shift is that of self-consistent two-component PBE0, in a triple-zeta basis with spin–orbit core potentials on heavy atoms. A light degenerate radical has its first-order lowering instead, and a free F, Cl or Br atom has its hydride's shift plus that lowering (an atom's from the DFT code's built-in PBE atom)."}, "check_against_measurements": "This reaction counts as unchecked, as the check had too few cases like it. On 20 measured enthalpies of splitting dimers (halides of Li, Na, K, Al, Ga, In, Sn and Fe, and Al2Me6), ωB97M-V is off by a mean of 5 kJ/mol (3.1%), and passes the marks that were set beforehand.", "check_of_the_search": "Of 139 random reactions that were searched again, with 2.5 times the effort and other random starts, 0 of 263 species and 2 of 32 saddles came out over 4 kJ/mol lower. The largest fall in a barrier was 41 kJ/mol (13%). The reaction enthalpies moved by a mean of 0.1 kJ/mol (0.04%). That leaves out 1 whose repeat hadn't ended.", "products_less_reactants": {"enthalpy_at_298_K_kJ_per_mol": {"ωB97M-V": 206.1, "PBE0-D3(BJ)": 204.8, "r²SCAN-D4": 209.4, "ωB97M(2)": 211.1, "CCSD(T)": 210.6}, "agreement": "The 5 values agree on its sign. They span 6 kJ/mol, or 3% of ωB97M-V's.", "its_parts_kJ_per_mol": {"ωB97M-V electronic energy": 216.7, "spin–orbit shift": -0.3, "PBE0-D3(BJ) zero-point energy": -15.7, "heating to 298 K": 5.4}, "PBE0-D3(BJ)_entropy_at_298_K_J_per_mol_K": 197, "ωB97M-V_Gibbs_energy_at_1_bar_kJ_per_mol": {"298 K": 147, "500 K": 107, "700 K": 67}, "D3(BJ)_dispersion's_part_of_PBE0's_value_kJ_per_mol": 12.0}, "ceilings_on_the_rate": {"method": "A rough ceiling, as no path was searched: the equilibrium constant, times the rate at which the two products would rejoin if every collision of hard spheres 5 Å across did so, and at most kT/h. A barrier to rejoining, a change of spin or the need to line up makes the real rate lower, perhaps by powers of ten. It's the forward rate alone, in the high-pressure limit, so a small molecule at a reactor's pressure can be far slower, and a surface far faster. The rates aren't checked against measurements, and an error of 10 kJ/mol changes one 8-fold at 300 °C. The methods share their entropies, whose error can be tenfold too, and isn't in the spread.", "200 °C": {"log10_of_the_rate_per_s": {"ωB97M-V": -3.0, "PBE0-D3(BJ)": -2.9, "r²SCAN-D4": -3.4, "ωB97M(2)": -3.6, "CCSD(T)": -3.5}, "spread_across_methods_in_powers_of_ten": 0.7, "in_ωB97M-V": {"set_by": "the products' parting", "ΔH_kJ_per_mol": 206, "log10_of_the_prefactor_of_exp(−ΔH/RT)_per_s": 19.7}}, "300 °C": {"log10_of_the_rate_per_s": {"ωB97M-V": 0.9, "PBE0-D3(BJ)": 1.0, "r²SCAN-D4": 0.6, "ωB97M(2)": 0.5, "CCSD(T)": 0.5}, "spread_across_methods_in_powers_of_ten": 0.6, "in_ωB97M-V": {"set_by": "the products' parting", "ΔH_kJ_per_mol": 205, "log10_of_the_prefactor_of_exp(−ΔH/RT)_per_s": 19.6}}, "400 °C": {"log10_of_the_rate_per_s": {"ωB97M-V": 3.7, "PBE0-D3(BJ)": 3.8, "r²SCAN-D4": 3.4, "ωB97M(2)": 3.3, "CCSD(T)": 3.3}, "spread_across_methods_in_powers_of_ten": 0.5, "in_ωB97M-V": {"set_by": "the products' parting", "ΔH_kJ_per_mol": 204, "log10_of_the_prefactor_of_exp(−ΔH/RT)_per_s": 19.5}}}, "species": [{"species": "[InH2(NH2)]2", "name": "amidodihydridoindium dimer", "formula": "H8In2N2", "spin": "singlet", "starts_relaxed": {"by the learned potential": 64, "by DFT, until clearly higher": 2}, "in_PBE0-D3(BJ)": {"bonds_to_the_centre": [{"ligand": "H", "count": 4, "distances_Å": {"In–H": 1.722}, "bond_order": 0.92, "relaxed_force_constant_N_per_m": 190, "ligand's_intrinsic_charge_e": -0.19}, {"ligand": "NH2", "count": 2, "binds": "bridging", "distances_Å": {"In–N": [2.218, 2.219]}, "sum_of_those_bonds'_orders": 1.09, "ligand's_intrinsic_charge_e": -0.31}], "angles_degrees": {"H–In–H": [130], "H–In–N": [108], "N–In–N": [83]}, "distance_between_the_centres_Å": 3.316, "bond_order_between_the_centres": 0.04, "centre's_charge_e": {"intrinsic": 0.69, "Bader": 1.29}, "dipole_moment_D": 0.03, "highest_filled_level_eV": -7.57, "orbital_gap_eV": 6.76, "zero_point_energy_kJ_per_mol": 206.5, "entropy_at_298_K_J_per_mol_K": 367, "strongest_harmonic_infrared_bands_[cm⁻¹,km/mol]": [[412, 190], [576, 556], [793, 208], [1811, 257], [1820, 567]], "atoms_Å": "In 0.000 0.000 0.000; H -0.020 -0.861 -1.491; H 0.803 1.461 0.430; N -2.074 0.089 0.783; H -2.349 1.012 1.095; H -2.772 -0.202 0.110; In -1.787 -1.358 2.441; H -1.754 -0.480 3.922; H -2.596 -2.821 2.032; N 0.283 -1.459 1.648; H 0.549 -2.382 1.328; H 0.988 -1.179 2.319"}}, {"species": "InH2(NH2)", "name": "amidodihydridoindium", "formula": "H4InN", "spin": "singlet", "starts_relaxed": {"by the learned potential": 24, "by DFT, until clearly higher": 3}, "in_PBE0-D3(BJ)": {"bonds_to_the_centre": [{"ligand": "H", "count": 2, "distances_Å": {"In–H": 1.713}, "bond_order": 0.93, "relaxed_force_constant_N_per_m": 196, "ligand's_intrinsic_charge_e": -0.18}, {"ligand": "NH2", "count": 1, "distances_Å": {"In–N": 2.009}, "bond_order": 1.03, "relaxed_force_constant_N_per_m": 306, "ligand's_intrinsic_charge_e": -0.37}], "angles_degrees": {"H–In–H": [130], "H–In–N": [115]}, "centre's_charge_e": {"intrinsic": 0.73, "Bader": 1.26}, "dipole_moment_D": 0.3, "highest_filled_level_eV": -6.99, "orbital_gap_eV": 5.84, "zero_point_energy_kJ_per_mol": 95.4, "entropy_at_298_K_J_per_mol_K": 282, "strongest_harmonic_infrared_bands_[cm⁻¹,km/mol]": [[143, 184], [356, 37], [542, 253], [693, 77], [1847, 327]], "atoms_Å": "In 0.000 0.000 0.000; H 0.043 -1.490 -0.843; H 1.155 1.263 0.074; N -1.668 0.315 1.074; H -1.846 1.141 1.620; H -2.439 -0.329 1.130"}}], "notes_on_the_results": {"remarks": ["The dimer is bridged by 2 NH2."]}, "run_times": ["search over shapes, conformers and spins, with the learned potential OrbMol-v2, 2 runs (6 to 12 atoms): 33 to 105 s each on 4 vCPUs (AMD EPYC).", "PBE0-D3(BJ) relaxations and vibrations, in the DFT code (12 atoms): 277 s on 8 vCPUs (AMD EPYC).", "single points in four functionals, with PBE0's charges and bond orders, in the DFT code (12 atoms): 72 s on 8 vCPUs (AMD EPYC).", "PBE0-D3(BJ) relaxations and vibrations, in the DFT code (6 atoms): 124 s on 4 vCPUs (AMD EPYC).", "single points in four functionals, with PBE0's charges and bond orders, in the DFT code (6 atoms): 40 s on 4 vCPUs (AMD EPYC).", "PBE0 single points without and with spin–orbit coupling, in the DFT code, 2 runs (6 to 12 atoms): 5 to 16 s each on 4 vCPUs (AMD EPYC).", "CCSD(T) in a triple-zeta basis, and MP2 in a quadruple-zeta one, in the DFT code (12 atoms): 67 s on 16 vCPUs (AMD EPYC).", "CCSD(T) in a triple-zeta basis, and MP2 in a quadruple-zeta one, in the DFT code (6 atoms): 16 s on 8 vCPUs (AMD EPYC)."]}